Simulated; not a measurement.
{"material": "amorphous Ti₆₃Hf₂₇Mg₁₀ oxide", "family": "amorphous high-κ oxides", "design": {"base": "Ti", "second": "Mg", "second_percent": 10, "third": "Hf", "third_percent": 27, "fourth": null, "fourth_percent": 0, "nitrogen": 0}, "nominal_atomic_percent": {"Hf": 9.31, "Mg": 3.45, "O": 65.52, "Ti": 21.72}, "method": "One cell of this glass, which learned potentials quenched from the melt and DFT then relaxed. One cell's values scatter about the glass's. Springs kept the hot anions from pairing. So fast a quench leaves more disorder than a real glass has, and the composition may really crystallise or unmix. VASP then calculated the cells in r²SCAN+rVV10 at one k-point, without spin. A cell counts as relaxed if no force is over 0.15 eV/Å. A learned potential proposes how the ions follow a strain or a field, and directions in which it slides are pinned. That can leave one cell's modulus a fifth too high. The moduli are Voigt's averages, an upper bound. Neighbours are counted within 1.32 times the cation's usual distance to its three nearest anions, and their means are over the cations. The mean bond length averages each kind of bond's median. The formation energy is from the elements' crystals and molecules, whose runs had their own cutoff and k-meshes, with no correction. The electrons' responses are plain r²SCAN's. The spectrum is of independent electrons on a finer mesh, with the empty bands raised by HSE06's shift. Tauc's line is fitted where α is 30,000 to 200,000 per cm, and no gap is given where it ends well below the cells' lowest transitions. The index is at 633 nm, from ε∞ in a finite field, with that spectrum's dispersion.", "check_against_measurements": {"summary": "Against measurements on dense films and bulk glasses of oxides and oxynitrides, this method's mean error, and its root-mean-square error in a change, were: density 1% low and 5% (45 cases); Young's modulus 18% low and 21% (29 cases); index 1% high and 3% (34 cases); dielectric constant κ 3% low and 37% (76 cases); Tauc gap 13% low and 23% (31 cases, and 1 with no value). Over amorphous materials of all sorts, they were 1% high and 2% for 50 bond lengths, and 1% high and 13% for 53 coordination numbers. No formation energy or thermal conductivity was compared.", "properties": {"density": {"bar": "met", "least_change_taken_as_resolved": "12%"}, "Young's modulus": {"bar": "missed, with an error in a change of 21% (23% among films), against a bar of 11% and 64% for predicting no change", "least_change_taken_as_resolved": "26%"}, "refractive index": {"bar": "missed, with an error in a change of 4.1% among films, against a bar of 3.5% and 19% for predicting no change", "least_change_taken_as_resolved": "7%"}, "dielectric constant κ": {"bar": "missed, with an error in a change of 37% (45% among films), against a bar of 15% and 90% for predicting no change", "least_change_taken_as_resolved": "57%"}, "Tauc gap": {"bar": "missed, with an error in a change of 23%, against a bar of 9% and 39% for predicting no change", "least_change_taken_as_resolved": "26%"}, "mean bond length": {"bar": "missed, with an error in a change of 2.7% among films, against a bar of 2% and 22% for predicting no change", "least_change_taken_as_resolved": "4%"}, "mean coordination number": {"bar": "missed, with an error in a change of 13% (15% among films), against a bar of 10% and 69% for predicting no change", "least_change_taken_as_resolved": "17%"}}}, "atoms_in_the_cell": {"Hf": 10, "Mg": 3, "O": 67, "Ti": 22}, "density_g_per_cm3": 5.676, "youngs_modulus_gpa": 148.462, "mean_coordination": 5.971, "mean_bond_length_angstrom": 2.015, "formation_energy_ev_per_atom": -3.399, "static_dielectric_constant": 25.822, "refractive_index": 2.295, "tauc_gap_ev": 4.003, "bulk_modulus_gpa": 127.913, "shear_modulus_gpa": 56.814, "electronic_dielectric_constant": 4.999, "hse06_gap_between_levels_at_gamma_ev": 3.988, "failures": [], "structure_from_the_learned_potential": {"cubic_cell_side_angstrom": 10.546, "positions_angstrom": {"Hf": [[7.67, 4.754, 3.474], [2.681, 1.27, 9.092], [2.923, 1.076, 1.928], [3.801, 8.879, 6.872], [4.519, 6.14, 5.256], [6.385, 10.185, 8.925], [8.429, 6.347, 6.176], [7.755, 4.549, 8.782], [3.175, 4.436, 8.229], [9.902, 8.199, 2.706]], "Mg": [[9.091, 8.838, 8.749], [2.59, 4.47, 0.713], [2.972, 3.227, 5.19]], "O": [[1.981, 3.05, 2.108], [7.322, 8.333, 9.5], [4.968, 7.242, 6.911], [3.793, 9.443, 2.223], [3.178, 6.011, 1.934], [9.077, 3.992, 2.248], [6.908, 5.922, 10.044], [2.56, 9.986, 8.097], [3.371, 2.358, 7.342], [6.054, 0.42, 3.369], [4.077, 9.991, 5.085], [8.818, 8.184, 6.853], [5.924, 10.1, 0.427], [5.271, 1.453, 8.946], [1.301, 7.717, 3.294], [1.537, 1.195, 0.382], [4.068, 6.075, 9.006], [6.997, 6.056, 7.633], [9.603, 2.529, 6.649], [7.599, 8.655, 2.273], [9.412, 5.215, 7.735], [9.639, 9.44, 4.18], [6.996, 6.165, 2.119], [3.171, 3.147, 9.85], [1.983, 0.073, 3.485], [6.645, 6.011, 4.992], [1.437, 5.235, 9.326], [9.283, 4.503, 10.261], [7.278, 2.845, 4.055], [6.874, 8.895, 4.978], [7.869, 0.658, 5.558], [10.367, 10.466, 6.712], [5.6, 4.335, 3.076], [8.183, 0.072, 8.237], [10.507, 7.333, 9.086], [8.662, 6.834, 3.977], [4.77, 4.575, 0.627], [0.12, 9.983, 9.347], [5.334, 7.459, 0.715], [0.329, 4.914, 3.843], [5.723, 1.883, 5.703], [2.92, 5.151, 4.372], [3.57, 0.142, 0.052], [10.062, 1.79, 1.911], [5.038, 7.156, 3.478], [7.177, 3.128, 7.362], [0.25, 9.503, 1.54], [0.019, 6.247, 5.926], [0.868, 2.77, 4.666], [9.281, 7.106, 0.9], [1.548, 4.512, 6.858], [4.322, 4.399, 6.369], [7.313, 1.873, 1.73], [3.134, 7.767, 5.228], [9.438, 1.844, 9.902], [8.73, 4.373, 5.275], [2.024, 7.522, 7.615], [2.457, 8.24, 10.449], [0.986, 1.884, 8.331], [5.559, 10.063, 7.062], [0.847, 5.358, 1.429], [4.786, 8.692, 8.995], [5.264, 3.955, 8.66], [7.094, 3.203, 10.249], [3.872, 2.123, 3.753], [4.715, 2.054, 1.414], [8.536, 10.352, 0.618]], "Ti": [[5.271, 3.02, 10.367], [7.863, 2.492, 5.774], [5.905, 0.011, 5.187], [4.121, 8.969, 0.393], [0.681, 6.185, 7.62], [5.247, 2.569, 7.362], [9.019, 9.741, 5.815], [0.067, 4.108, 5.702], [10.492, 5.809, 10.495], [2.872, 9.125, 3.773], [5.587, 6.923, 8.768], [9.943, 1.21, 8.019], [1.476, 8.668, 9.043], [1.774, 5.938, 3.198], [7.131, 0.002, 1.676], [7.414, 7.321, 0.572], [10.385, 0.377, 0.537], [6.86, 7.627, 3.705], [5.537, 2.365, 3.147], [5.016, 5.893, 1.869], [0.356, 3.205, 2.864], [8.683, 2.755, 0.799]]}}, "structure_relaxed_by_dft": {"cubic_cell_side_angstrom": 10.523, "positions_angstrom": {"Hf": [[7.675, 4.748, 3.461], [2.705, 1.278, 9.063], [2.947, 1.049, 1.931], [3.768, 8.845, 6.845], [4.514, 6.113, 5.233], [6.345, 10.199, 8.903], [8.408, 6.339, 6.155], [7.738, 4.553, 8.772], [3.142, 4.447, 8.242], [9.888, 8.148, 2.681]], "Mg": [[9.052, 8.827, 8.704], [2.574, 4.46, 0.746], [2.96, 3.166, 5.194]], "O": [[1.955, 3.038, 2.115], [7.288, 8.322, 9.455], [4.948, 7.221, 6.884], [3.774, 9.433, 2.217], [3.176, 5.975, 1.976], [9.085, 3.959, 2.256], [6.885, 5.918, 10.023], [2.556, 9.978, 8.072], [3.341, 2.382, 7.319], [6.056, 0.425, 3.37], [4.072, 9.944, 5.06], [8.813, 8.18, 6.815], [5.917, 10.073, 0.434], [5.207, 1.476, 8.896], [1.288, 7.684, 3.302], [1.551, 1.173, 0.394], [4.041, 6.08, 9.002], [6.977, 6.044, 7.603], [9.582, 2.542, 6.647], [7.575, 8.624, 2.253], [9.387, 5.244, 7.736], [9.613, 9.448, 4.107], [6.98, 6.147, 2.108], [3.142, 3.157, 9.843], [1.96, 0.071, 3.482], [6.635, 5.99, 4.97], [1.418, 5.233, 9.3], [9.261, 4.486, 10.255], [7.285, 2.835, 4.052], [6.877, 8.878, 4.963], [7.848, 0.657, 5.563], [10.342, 10.455, 6.672], [5.596, 4.32, 3.079], [8.152, 0.095, 8.24], [10.482, 7.343, 9.062], [8.654, 6.806, 3.956], [4.754, 4.557, 0.63], [0.097, 9.979, 9.291], [5.316, 7.445, 0.718], [0.332, 4.846, 3.839], [5.706, 1.886, 5.683], [2.916, 5.091, 4.395], [3.583, 0.14, 0.039], [10.031, 1.739, 1.926], [5.032, 7.145, 3.475], [7.149, 3.149, 7.344], [0.263, 9.421, 1.477], [0.03, 6.222, 5.897], [0.901, 2.719, 4.708], [9.236, 7.098, 0.878], [1.554, 4.52, 6.85], [4.361, 4.369, 6.372], [7.284, 1.89, 1.741], [3.114, 7.715, 5.205], [9.443, 1.849, 9.889], [8.718, 4.374, 5.273], [2.017, 7.535, 7.598], [2.451, 8.208, 10.429], [0.993, 1.876, 8.316], [5.546, 10.018, 7.041], [0.844, 5.416, 1.423], [4.767, 8.681, 8.976], [5.257, 3.979, 8.668], [7.087, 3.183, 10.216], [3.865, 2.092, 3.727], [4.718, 2.044, 1.4], [8.516, 10.357, 0.634]], "Ti": [[5.268, 3.001, 10.327], [7.854, 2.494, 5.773], [5.89, 10.519, 5.2], [4.107, 8.943, 0.375], [0.672, 6.198, 7.594], [5.214, 2.668, 7.285], [9.012, 9.726, 5.758], [0.077, 4.081, 5.712], [10.465, 5.811, 10.465], [2.84, 9.092, 3.754], [5.578, 6.907, 8.735], [9.93, 1.2, 8.021], [1.47, 8.672, 9.029], [1.768, 5.894, 3.227], [7.11, 0.007, 1.69], [7.388, 7.34, 0.565], [10.38, 0.364, 0.542], [6.841, 7.607, 3.69], [5.546, 2.36, 3.137], [5.009, 5.866, 1.847], [0.354, 3.112, 2.909], [8.665, 2.749, 0.799]]}}, "run_times": ["melt and quench on the learned potential PET-MAD-S 1.6 (with VASP's single points, to correct its pressure), 6 runs (98 to 102 atoms): 6,220 to 6,700 s each on 4 vCPUs (AMD EPYC).", "r²SCAN+rVV10 relaxation in VASP, 6 runs (98 to 102 atoms): 488 to 1,213 s each on 16 vCPUs (AMD EPYC, Intel Xeon).", "r²SCAN response to a field in VASP, 4 runs (98 to 102 atoms): 767 to 2,042 s each on 16 vCPUs (AMD EPYC, Intel Xeon).", "r²SCAN+rVV10 force constants in VASP, 4 runs (98 to 102 atoms): 371 to 873 s each on 16 vCPUs (AMD EPYC).", "r²SCAN+rVV10 elastic constants in VASP, 6 runs (98 to 102 atoms): 841 to 1,990 s each on 16 vCPUs (AMD EPYC, Intel Xeon).", "HSE06 levels in VASP, 4 runs (98 to 102 atoms): 160 to 330 s each on 16 vCPUs (AMD EPYC, Intel Xeon).", "r²SCAN optical spectrum in VASP, 4 runs (98 to 102 atoms): 451 to 709 s each on 16 vCPUs (AMD EPYC, Intel Xeon)."]}